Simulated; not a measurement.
{"formula": "Tl2SrTa2O7", "space_group": "I4/mmm", "property": "relaxed structure and formation energy", "method": {"name": "r²SCAN", "program": "our DFT code", "known_error": "On oxides and halides in our tests, it missed measured formation enthalpies by 0.07 eV per atom and volumes by 1% on average. Its competing phases and elements may have used any of our builds. Put on one zero, their energies agreed within 0.13 meV per atom in nine of ten, but about one magnetic run in fifty ended in another state."}, "notes": ["A learned potential took the relaxation's first steps, and DFT finished it. No distortion of lower symmetry was looked for, except any that an order of spins or orbitals brings, so the crystal may be unstable against one.", "The values with spin–orbit coupling rest on a further run, with no atom moved. All the others leave it out. In our tests on six compounds, our DFT code and VASP differed by 0.01 eV per atom on average in the coupling's effect on the formation energy.", "The hull is built from a list of measured and predicted phases of these elements, in the same method. Most of those were relaxed by a learned potential and then loosely by DFT, which in a few left the potential's cell as it was.", "In our tests the cohesive energies of 22 transition metals missed by 0.4 eV per atom on average, and a compound carries its elements' errors in proportion.", "Without spin–orbit coupling, which lowers free atoms of Tl, Pb, Bi and Po, the cohesive energy is too high.", "A label such as O1 counts that element's sites, in the structure's order.", "The gap in r²SCAN is typically 20 to 30% too narrow, by our tests."], "caution": "Some of these results are doubtful; see the notes after them.", "structure": {"cell": {"a": 3.965, "c": 23.169}, "sites": [["Tl", "4e", 0, 0, 0.1954], ["Sr", "2a", 0, 0, 0], ["Ta", "4e", 0, 0, 0.4092], ["O", "2b", 0, 0, 0.5], ["O", "4e", 0, 0, 0.3287], ["O", "8g", 0, 0.5, 0.082]], "relaxed_in": "r²SCAN", "before_relaxation": {"source": "a calculated one, made by putting other elements into a structure from the Materials Project or the Crystallography Open Database and relaxing it with the learned potential PET-OMat", "space_group": "I4/mmm", "cell": {"a": 3.997, "c": 23.678}, "sites": [["Tl", "4e", 0, 0, 0.1941], ["Sr", "2a", 0, 0, 0], ["Ta", "4e", 0, 0, 0.4103], ["O", "2b", 0, 0, 0.5], ["O", "4e", 0, 0, 0.3307], ["O", "8g", 0, 0.5, 0.0811]]}}, "values": {"formation_energy_eV_per_atom": -2.656, "energy_above_hull_meV_per_atom": 0, "cohesive_energy_eV_per_atom": 6.14, "band_gap_eV": 2.31, "gap_is_direct": false, "least_direct_gap_eV": 2.74, "density_g_per_cm3": 8.85, "volume_Å3_per_atom": 15.18, "magnetic_order": "none", "formation_energy_with_spin_orbit_eV_per_atom": -2.625, "band_gap_with_spin_orbit_eV": 2.28, "least_direct_gap_with_spin_orbit_eV": 2.71, "dimensions_of_bonding": 3, "is_polar": false, "nearest_neighbours_Å": {"Ta–O": 1.87, "Sr–O": 2.75, "Tl–O": 2.86}, "neighbours": {"Tl": "9 O (4 at 2.86, 1 at 3.09 and 4 at 3.29 Å)", "Sr": "12 O (8 at 2.75 and 4 at 2.80 Å) [SrO₁₂ cuboctahedron]", "Ta": "6 O (1 at 1.87, 4 at 1.99 and 1 at 2.10 Å) [TaO₆ octahedron, uneven bonds, angles 84 to 96°]", "O1": "2 Ta at 2.10 Å (180° apart) and 4 Sr at 2.80 Å", "O2": "1 Ta at 1.87 Å and 5 Tl (4 at 2.86 and 1 at 3.09 Å)", "O3": "2 Ta at 1.99 Å (168° apart), 2 Sr at 2.75 Å and 2 Tl at 3.29 Å"}, "shortest_distances_of_other_pairs_Å": {"Sr–Ta": 3.5, "Tl–Ta": 3.71, "Tl–Tl": 3.78, "Sr–Sr": 3.96, "Ta–Ta": 3.96}, "lowest_mixture_of_other_formulas": [{"formula": "Sr2Ta2O7", "space_group": "Cmcm", "share_of_atoms": 0.458, "formation_energy_eV_per_atom": -3.331, "structure_is_from": "the Materials Project"}, {"formula": "TlTaO3", "space_group": "C2/c", "share_of_atoms": 0.312, "formation_energy_eV_per_atom": -2.48, "structure_is_from": "the Materials Project"}, {"formula": "Tl5TaO5", "space_group": "Cmc2_1", "share_of_atoms": 0.229, "formation_energy_eV_per_atom": -1.509, "structure_is_by_analogy": true}], "energy_above_that_mixture_meV_per_atom": -9}, "notes_on_the_results": {"notes": ["In a separate calculation of its elastic constants at 0 K, a strain lowered the structure's energy, so it came out mechanically unstable. These values are for it undistorted.", "Through its 9 O, Tl shares faces with 4 Tl, 1 Sr and 4 Ta, edges with 4 Tl, and corners with 4 Tl, 4 Sr and 1 Ta. Through its 12 O, Sr shares faces with 2 Tl, 4 Sr and 8 Ta, and corners with 8 Tl and 4 Sr. Through its 6 O, Ta shares faces with 4 Tl and 4 Sr, and corners with 1 Tl and 5 Ta (Ta–O–Ta 168 to 180°).", "The formation energy is relative to hcp Tl, fcc Sr (ferromagnetic in r²SCAN, unlike the real metal; the moments lower that metal by about 8 meV per Sr atom), bcc Ta and O₂ molecules.", "Another structure of this formula, one from Alexandria in space group C2/m, lies 1 meV per atom below the crystal, which counts as a tie, and has nearly the same volume.", "No moments survive from a start with parallel spins.", "The band gap is indirect, from a point near k = (0.46, 0, 0.23) to Γ. The least direct gap lies at the zone-boundary point k = (0, 0, 1). Here k is in the reciprocal axes of the conventional cell."]}, "run_times": {"relaxation_and_ground_state": ["Our DFT code, r²SCAN single point, 2 runs (12 atoms, 49 k-points): 7 s and 8 s (spin-polarised) on 4 vCPUs (Intel Xeon).", "Our DFT code, r²SCAN relaxation (12 atoms, 49 k-points, 7 steps): 10 s on 4 vCPUs (Intel Xeon).", "Our DFT code, r²SCAN relaxation (12 atoms, 200 k-points, 2 steps): 5 s on 16 vCPUs (Intel Xeon).", "Our DFT code, r²SCAN single point with band energies, 3 runs (12 atoms, 49 k-points): from 11 s (bands at 22 k-points) to 14 s (bands at 51 k-points) on 4 vCPUs (Intel Xeon), summing to 36 s.", "Our DFT code, r²SCAN+SOC single point with band energies (12 atoms, 49 k-points, bands at 10 k-points): 5 s on 16 vCPUs (Intel Xeon).", "Together these used 6.7 vCPU-minutes."]}}